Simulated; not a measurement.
{"formula": "La2Ni2GeAs", "space_group": "P-6m2", "property": "phonon-limited electrical resistivity", "method": {"name": "Harmonic phonons and their coupling to the electrons by linear response in r²SCAN, without spin–orbit coupling, and then the Boltzmann equation, whose result our own script scales to the converged plasma energy", "program": "dft", "known_error": "In our tests it gave 0.35 to 1.6 times the measured resistivities of 37 compounds, and typically 0.85 times."}, "notes": ["The mesh of phonons stands for a supercell 12 Å wide. The electrons' smearing of 0.4 eV, with which the phonons were calculated, can hide a weak charge-density wave. For the sums over the Fermi surface, the phonons and their coupling were interpolated onto a much denser mesh.", "The resistivity that is given without an axis is the inverse of the conductivity's mean over directions, the mean free path is a mean too, and the plasma energy a root mean square.", "In our tests on 20 superconductors, λ in r²SCAN was typically 1.5 times the value inferred from experiment."], "caution": "Some of these results are doubtful; see the notes after them.", "values": {"resistivity_300K_microohm_cm": 46, "resistivity_by_axis_300K_microohm_cm": {"a": 31, "c": 630}, "resistivity_rise_300K_percent_per_K": 0.36, "resistivity_77K_microohm_cm": 8.0, "resistivity_of_8nm_wire_along_best_of_three_axes_300K_microohm_cm": 46, "current_weighted_mean_free_path_300K_nm": 5.8, "drude_lifetime_300K_fs": 13, "electronic_thermal_conductivity_by_wiedemann_franz_300K_W_per_m_K": 16, "plasma_energy_eV": 2.9, "plasma_energy_by_axis_eV": {"a": 3.5, "c": 0.75}, "root_mean_square_fermi_speed_1e6_m_per_s": 0.38, "states_of_both_spins_at_fermi_level_per_eV_per_atom": 0.45, "electron_phonon_coupling_lambda": 0.32, "transport_electron_phonon_coupling": 0.33, "phonon_energy_below_which_half_of_the_transport_coupling_lies_meV": 14, "phonon_energy_below_which_half_of_the_resistivity_at_77K_lies_meV": 12}, "structure": {"cell": {"a": 4.15, "c": 8.416}, "sites": [["La", "2g", 0, 0, 0.2503], ["Ni", "1c", "1/3", "2/3", 0], ["Ni", "1f", "2/3", "1/3", 0.5], ["Ge", "1d", "1/3", "2/3", 0.5], ["As", "1e", "2/3", "1/3", 0]], "relaxed_in": "r²SCAN", "starting_structure": "a calculated one from the Open Quantum Materials Database"}, "ground_state": {"method": "r²SCAN", "program": "dft", "energy_above_hull_meV_per_atom": 41, "magnetic_order": "none"}, "notes_on_the_results": {"notes": ["The density of states is averaged over much less than 0.1 eV, and a mean over that range differs from it.", "In μΩ cm, the resistivity is 1207 times the transport coupling, λ_tr, over the square of the plasma energy in eV, times 0.97 for how fully 300 K excites the phonons, and times 1.00 for the rest: the current favours the states that scatter least, and the bands change within kT of the Fermi level. The rise with temperature and the value at 77 K are by Ziman's formula, which at 77 K lay 10 to 80% above the full Boltzmann equation in our tests.", "The wire is a square one along a, the best of three directions at right angles, whose walls scatter every electron diffusely. Wires in other directions may differ: in our two tests on cubic metals, they gave up to 7% more in NiAl, and about twice as much in ReO₃.", "The mean free path isn't scaled to the converged plasma energy, and its convergence with the mesh for the Fermi surface wasn't checked. With an eighth of the points on the mesh for the Fermi surface, the resistivity comes out 3% lower, and changes by up to 3% along single directions, and the wire's differs by 2%. The full mesh's density of states is within 3% of the converged one. The phonons' own mesh wasn't refined. At q = (0.5, 0, 0) and q = (0.5, 0, 0.5) in the reciprocal axes of the cell that is given, where a distortion would double the primitive cell, the phonons are merely interpolated, so an instability there could be missed."]}, "run_times": {"this_property": ["r²SCAN single point, 2 runs (6 atoms): 8 s (108 k-points) and 20 s (864 k-points) on 4 vCPUs (Intel Xeon).", "r²SCAN relaxation (6 atoms, 405 k-points, 2 steps): 15 s on 4 vCPUs (Intel Xeon).", "r²SCAN DFPT electron–phonon coupling with its ground state, Boltzmann resistivity and Eliashberg equations (6 atoms, 486 k-points, 18-point q-mesh, 9,216-point fine k- and q-mesh): 14 min on 60 vCPUs (Intel Xeon).", "Together these used 14 vCPU-hours."]}}